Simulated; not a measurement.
{"formula": "Zn3In4", "space_group": "P6/mmm", "property": "orbital make-up of the electronic states", "method": {"name": "r²SCAN, with Löwdin's projections of the states", "program": "our DFT code", "known_error": "In our tests on 61 crystals, our DFT code and VASP agreed within 0.05 eV on a centre and 1 point on a share nine times in ten, but another choice of orbitals often changes a share by 10 to 60% of itself, and typically moves a centre by 0.1 eV, or by 0.3 for an early metal's d and 0.7 for a metal's p."}, "notes": ["Our DFT code projects the states on free atoms' orbitals, made orthogonal by Löwdin's method, and our own script averages over energy, so counts and shares are approximate.", "A shell's centre is the mean energy of the middle 80% of its filled states, over all its element's atoms, and its marks are the means around their 10% and 90% points. Its count includes its share of the bonds, so a formally empty shell has one too.", "In our tests against measurement (in arXiv:1505.05245 and arXiv:2007.11150), r²SCAN put the d states of Zn and Cd 1.6 to 3.2 eV too high.", "Energies are from the Fermi level, and states are counted down to −17 eV. A shell may have gaps between its marks, so its centre is a mean and needn't be a level. Weight in a distant band can pull a mark far out, and the centre too.", "Densities of states are of both spins, and are converged to about 5%, except beside narrow peaks and in dips. Those at the Fermi level are averaged over about 0.1 eV, so beside a steep edge they take in its tail.", "The rest of the states lies in shells that aren't named, such as most elements' outer s, or in no orbital, as between the atoms. Most metals' empty p shells aren't projected on, so their neighbours' counts and shares take in part of that weight.", "These states are calculated without spin–orbit coupling, which would split In 5p."], "values": {"filled_shells": {"Zn 3d": {"electrons_per_atom": 10.0, "centre_eV": -7.8, "lower_mark_eV": -8.3, "upper_mark_eV": -7.4}, "In 5s": {"electrons_per_atom": 1.4, "centre_eV": -4.79, "lower_mark_eV": -8.8, "upper_mark_eV": -1.1}, "In 5p": {"electrons_per_atom": 2.1, "centre_eV": -3.77, "lower_mark_eV": -8.1, "upper_mark_eV": -0.6}}, "states_at_the_fermi_level_per_eV_per_atom": 0.34, "mean_states_per_eV_per_atom_in_ranges_from_the_fermi_level": {"−1.5 to 0 eV": 0.35, "−0.3 to 0 eV": 0.32, "0 to 0.3 eV": 0.34, "0 to 1.5 eV": 0.37}, "shares_at_the_fermi_level_percent": {"In 5p": 56, "In 5s": 20, "Zn 3d": 1, "the rest": 23}, "states_at_the_fermi_level_per_eV_per_atom_of_its_element": {"Zn 3d": 0.007, "In 5s": 0.12, "In 5p": 0.33}}, "structure": {"cell": {"a": 5.168, "c": 6.512}, "sites": [["Zn", "3f", 0.5, 0, 0], ["In", "2d", "1/3", "2/3", 0.5], ["In", "2e", 0, 0, 0.2483]], "relaxed_in": "r²SCAN", "starting_structure": "a calculated one from the Alexandria database"}, "ground_state": {"method": "r²SCAN", "program": "our DFT code", "energy_above_hull_meV_per_atom": 76, "magnetic_order": "none"}, "notes_on_the_results": {"notes": ["Within 1.5 eV of the Fermi level the density of states, per eV and atom and averaged over about 0.1 eV, is highest (0.41) at the lower end of that range. Within 1.5 eV of the Fermi level it is lowest (0.30) at −0.05 eV."]}, "run_times": {"this_property": ["Our DFT code, r²SCAN single point with density of states (7 atoms, 384 k-points, 2,250-point k-mesh for the density of states): 28 s on 4 vCPUs (AMD EPYC)."]}}